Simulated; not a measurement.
{"formula": "In5Ga7", "space_group": "P1", "property": "electric field gradients and quadrupole couplings", "method": {"name": "r²SCAN", "program": "dft", "known_error": "In our tests on 74 crystals, 83 quadrupole couplings of various elements lay typically 10% from the measured ones, and within 25% four times in five, though small ones can be far off."}, "notes": ["The gradients are for atoms at rest. Vzz is the tensor's principal value of largest size. A coupling is the size of eQVzz/h, for the isotope's tabulated quadrupole moment Q (Stone, IAEA, INDC(NDS)-0833, 2021). A site's number counts its element's sites in the structure's order.", "Spin–orbit coupling is left out, which can move the gradients at and beside In. In our tests it moved some heavy elements' by next to nothing, and Bi's in Bi₂Se₃ by over half."], "caution": "Some of these results are doubtful; see the notes after them.", "values": {"sites": {"In1": {"Vzz_1e21_V_per_m2": 4.19, "asymmetry": 0.35, "isotope": "115In", "quadrupole_coupling_size_MHz": 78.2, "highest_NQR_line_MHz": 12.9}, "In2": {"Vzz_1e21_V_per_m2": -3.62, "asymmetry": 0.8, "isotope": "115In", "quadrupole_coupling_size_MHz": 67.5, "highest_NQR_line_MHz": 10.6}, "In3": {"Vzz_1e21_V_per_m2": -7.59, "asymmetry": 0.5, "isotope": "115In", "quadrupole_coupling_size_MHz": 142, "highest_NQR_line_MHz": 23.1}, "In4": {"Vzz_1e21_V_per_m2": -3.25, "asymmetry": 0.55, "isotope": "115In", "quadrupole_coupling_size_MHz": 60.7, "highest_NQR_line_MHz": 9.87}, "In5": {"Vzz_1e21_V_per_m2": 5.89, "asymmetry": 0.98, "isotope": "115In", "quadrupole_coupling_size_MHz": 110, "highest_NQR_line_MHz": 16.8}, "Ga1": {"Vzz_1e21_V_per_m2": -4.41, "asymmetry": 0.59, "Vzz_axis": "at 23° to its shortest bond (to Ga)", "isotope": "69Ga", "quadrupole_coupling_size_MHz": 18.3, "highest_NQR_line_MHz": 9.63}, "Ga2": {"Vzz_1e21_V_per_m2": -2.28, "asymmetry": 0.72, "Vzz_axis": "at 23° to its shortest bond (to Ga)", "isotope": "69Ga", "quadrupole_coupling_size_MHz": 9.42, "highest_NQR_line_MHz": 5.11}, "Ga3": {"Vzz_1e21_V_per_m2": 6.17, "asymmetry": 0.29, "Vzz_axis": "at 65° to its shortest bond (to Ga)", "isotope": "69Ga", "quadrupole_coupling_size_MHz": 25.5, "highest_NQR_line_MHz": 12.9}, "Ga4": {"Vzz_1e21_V_per_m2": 3.15, "asymmetry": 0.69, "Vzz_axis": "at 76° to its shortest bond (to Ga)", "isotope": "69Ga", "quadrupole_coupling_size_MHz": 13.0, "highest_NQR_line_MHz": 7.01}, "Ga5": {"Vzz_1e21_V_per_m2": -2.53, "asymmetry": 0.64, "Vzz_axis": "at 41° to its shortest bond (to Ga)", "isotope": "69Ga", "quadrupole_coupling_size_MHz": 10.4, "highest_NQR_line_MHz": 5.57}, "Ga6": {"Vzz_1e21_V_per_m2": -3.6, "asymmetry": 0.79, "Vzz_axis": "at 21° to its shortest bond (to Ga)", "isotope": "69Ga", "quadrupole_coupling_size_MHz": 14.9, "highest_NQR_line_MHz": 8.18}, "Ga7": {"Vzz_1e21_V_per_m2": 2.2, "asymmetry": 0.39, "Vzz_axis": "at 83° to its shortest bond (to Ga)", "isotope": "69Ga", "quadrupole_coupling_size_MHz": 9.1, "highest_NQR_line_MHz": 4.67}}}, "structure": {"cell": {"a": 4.255, "b": 8.684, "c": 8.59, "alpha": 118.66, "beta": 101.36, "gamma": 96.02}, "sites": [["In", "1a", 0, 0, 0], ["In", "1a", 0.23, 0.8426, 0.2605], ["In", "1a", 0.4334, 0.3821, 1.0886], ["In", "1a", 0.7216, 1.2017, 0.3331], ["In", "1a", 0.7622, 0.7991, 0.5353], ["Ga", "1a", -0.0126, 0.4515, 0.8083], ["Ga", "1a", 0.1383, 0.1308, 0.6019], ["Ga", "1a", 0.3382, 0.7767, 0.7596], ["Ga", "1a", 0.4114, 0.4285, 0.5971], ["Ga", "1a", 0.6069, 0.6627, 0.9819], ["Ga", "1a", 0.7013, 0.1553, 0.8004], ["Ga", "1a", 1.1242, 0.5388, 0.3761]], "relaxed_in": "r²SCAN", "starting_structure": "a calculated one from the Alexandria database"}, "ground_state": {"method": "r²SCAN", "program": "dft", "energy_above_hull_meV_per_atom": 56, "magnetic_order": "none"}, "notes_on_the_results": {"notes": ["At Ga2, a coarser mesh of k-points changes the gradient by 6%.", "At Ga6, a coarser mesh of k-points changes the gradient by 6%.", "By Löwdin's projections, Ga1's p orbital along the axis of Vzz holds 0.68 electrons, and the two across it 0.60 each on average; Ga3's p orbital along the axis of Vzz holds 0.54 electrons, and the two across it 0.69 each on average; Ga6's p orbital along the axis of Vzz holds 0.71 electrons, and the two across it 0.65 each on average. These counts move charge from anions to cations, so they compare only between sites with like neighbours, and to about 0.03 electron. In our tests an imbalance of under 0.2 electron followed the gradient poorly.", "At In1, In2, In3, In4 and In5, a coarser mesh of k-points may change the gradient by up to a quarter, or by 0.04 × 10²¹ V/m² where it is small.", "Where the asymmetry is near 1, Vzz's sign and axis say little.", "The remaining notes are on the crystal's structure and ground state.", "The crystal's relaxation moved far from the starting structure.", "Started from a learned potential's guess instead, DFT relaxes the crystal into another form, with space group P1 and 22.47 Å³ per atom, which is 8 meV per atom lower.", "Another structure of this formula, one from Alexandria in space group P1 too but with its atoms arranged differently, lies 11 meV per atom below the crystal."]}, "run_times": {"this_property": ["r²SCAN single point with electric field gradients, 2 runs (12 atoms): 43 s (360 k-points) and 70 s (784 k-points) on 16 vCPUs (AMD EPYC).", "r²SCAN single point (12 atoms, 420 k-points): 80 s on 16 vCPUs (AMD EPYC).", "Together these used 51 vCPU-minutes."]}}